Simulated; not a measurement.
{"material": "amorphous In₄₈Ga₃₂Sn₂₀ oxide", "nominal_atomic_percent": {"Ga": 12.31, "In": 18.46, "O": 61.54, "Sn": 7.69}, "how_its_cells_were_made": "The learned potential PET-MAD-S 1.6 cooled 6 melts of about 98 atoms (starting temperature 3500 to 4200 K) at 78 to 93 K/ps, with its pressure corrected to DFT's, to 45% of their starting temperature, and then to 300 K in a few ps. VASP, in r²SCAN+rVV10 without spin, then relaxed each glass's atoms and volume at 0 K. Springs kept the hot anions from pairing. So fast a quench leaves more disorder than a real glass has, and the composition may really crystallise or unmix.", "cell": "Number 6 of 6. One cell's values scatter about the glass's.", "atoms_in_the_cell": {"Ga": 12, "In": 18, "O": 59, "Sn": 7}, "structure": {"method": "A learned potential's quench, last relaxed in r²SCAN+rVV10 by our DFT code.", "cubic_cell_side_angstrom": 10.637, "positions_angstrom": {"Ga": [[6.95, 7.75, 3.44], [2.15, 2.58, 9.82], [0.78, 8.95, 6.3], [2.43, 8.3, 3.57], [3.4, 0.69, 2.94], [2.96, 2.54, 7.01], [7.51, 4.87, 4.78], [4.84, 5.73, 2.09], [8.26, 1.67, 3.73], [4.13, 7.66, 8.77], [9.19, 5.64, 2.22], [5.88, 1.44, 6.16]], "In": [[10.38, 0.75, 8.48], [9.99, 8.09, 9.7], [1.65, 5.92, 1.21], [4.4, 8.61, 5.56], [1.93, 5.99, 6.6], [1.5, 10.0, 0.35], [7.88, 3.36, 0.84], [6.78, 9.71, 8.79], [0.56, 2.65, 1.72], [4.47, 8.65, 0.99], [5.24, 4.91, 7.05], [4.7, 4.11, 10.19], [0.46, 0.73, 4.66], [5.39, 3.02, 3.06], [8.21, 10.23, 0.89], [9.92, 8.6, 3.05], [7.2, 6.51, 9.89], [7.64, 2.28, 8.43]], "O": [[0.91, 9.09, 4.34], [3.34, 3.47, 8.62], [4.41, 4.84, 3.63], [2.02, 1.27, 8.29], [8.57, 5.61, 0.47], [0.24, 7.31, 6.84], [8.02, 8.45, 10.04], [7.2, 3.3, 3.98], [6.12, 10.0, 0.36], [10.31, 10.4, 6.46], [2.54, 9.3, 6.66], [10.28, 9.36, 1.05], [6.35, 2.48, 10.23], [5.37, 7.52, 10.08], [3.68, 5.66, 0.66], [5.35, 7.43, 2.47], [0.01, 6.67, 2.47], [9.51, 3.83, 2.11], [7.09, 0.4, 7.17], [8.45, 0.48, 9.49], [6.33, 3.06, 6.91], [8.92, 6.25, 8.51], [5.97, 4.36, 1.42], [1.05, 3.98, 10.55], [9.07, 4.99, 5.78], [6.86, 0.82, 4.72], [4.11, 1.09, 6.52], [2.45, 7.95, 1.77], [8.94, 3.39, 9.67], [9.53, 2.29, 7.34], [6.07, 5.05, 8.95], [0.84, 1.38, 10.62], [9.16, 10.54, 4.02], [1.84, 4.15, 2.45], [3.01, 7.16, 4.92], [0.64, 4.54, 7.69], [8.85, 7.98, 4.87], [3.68, 6.35, 7.66], [3.67, 2.23, 3.99], [5.0, 8.93, 7.6], [1.53, 2.34, 5.75], [1.07, 4.9, 5.03], [6.7, 6.01, 6.0], [9.84, 2.44, 4.45], [0.6, 6.52, 10.09], [6.34, 8.75, 4.87], [5.24, 1.15, 2.29], [1.46, 1.01, 2.82], [0.58, 9.57, 9.04], [3.39, 10.5, 1.13], [8.22, 1.48, 1.87], [4.94, 0.59, 9.02], [8.06, 8.62, 7.28], [7.7, 6.0, 3.3], [3.52, 4.14, 6.1], [7.99, 8.64, 2.27], [3.13, 8.99, 9.61], [3.58, 2.51, 0.43], [3.64, 9.7, 3.84]], "Sn": [[10.24, 4.87, 9.41], [10.47, 3.54, 6.06], [7.99, 9.83, 5.6], [2.65, 3.94, 4.24], [5.02, 1.07, 0.31], [3.43, 10.41, 8.06], [8.79, 6.86, 6.57]]}}, "density": {"method": "The volume that VASP's r²SCAN+rVV10 gave after the learned potential's quench.", "known_error": "It was 4% from the measured density (root mean square) in 45 oxide glasses and dense films.", "g_per_cm3": 6.46}, "thermal_conductivity": {"method": "Calculated by the harmonic theory of Allen and Feldman, in r²SCAN+rVV10 without spin, by our plane-wave PAW DFT code. That relaxed the cell's atoms again at its volume, to 0.003 eV/Å, and found its force constants by perturbation theory, at 500 eV and Γ. They were interpolated to 4×4×4 wavevectors, with the long-ranged forces of the Born charges. A mode's diffusivity sums its couplings to the others by the heat flux, and we gave that sum's delta function a Gaussian's standard deviation of 1.1 meV, which is four spacings of the lower half of the modes. The modes have Bose–Einstein statistics, and the structure is frozen at every temperature. Anharmonicity, the long free paths of sound waves, any electrons' heat and a film's interfaces are left out.", "known_error": "It usually reads low, and it failed its check on films. For about 55 bulk oxide glasses at room temperature, it gave a median 0.8 of the measured value, and 0.65 to 1.1 for eight in ten. About a quarter of those were measured as diffusivities, which we multiplied by our own heat capacities. For 19 oxide and nitride films the median was 0.8 too, but that range was 0.5 to 1.6, and it predicted the changes between one laboratory's films no better than assuming none. In–Zn and In–Ga–Zn oxides read 0.45 to 0.75, and no oxide of Hf or Zr could be checked. Other temperatures are nearly unchecked, and the cold values can be much lower still, as Si₃N₄'s was at 100 K.", "at_300_k_w_per_m_k": 0.781, "along_x_y_and_z_at_300_k_w_per_m_k": [0.761, 0.821, 0.762], "by_temperature_w_per_m_k": {"100 K": 0.436, "150 K": 0.575, "200 K": 0.67, "250 K": 0.736, "300 K": 0.781, "400 K": 0.837, "500 K": 0.868, "600 K": 0.886}}, "dielectric_response": {"method": "Perturbation theory in r²SCAN+rVV10 by our DFT code, on a shifted 2×2×2 mesh, with the ions' part from the harmonic modes at Γ. One soft mode can dominate that part in a cell.", "known_error": "These weren't themselves checked against measurements. In 356 oxide cells both constants were a median 2% above those of a method in VASP, whose static constant erred by about 25% against measured oxides. That one was 1.6 to 1.8 times too high for five of nine films with much La or Zr, and only 0.4 to 0.6 of the four highest measured constants, those of Nb₂O₅, SrTa₂O₆, LaLuO₃ and a bismuth borate.", "electronic_dielectric_constant": 4.2, "static_dielectric_constant": 14.4, "mean_born_charges_e": {"Ga": 2.92, "In": 3.33, "O": -2.09, "Sn": 4.04}}, "run_times": ["r²SCAN+rVV10 relaxation, perturbation theory with a field and Allen–Feldman sums in our DFT code (96 atoms): 624 s on 16 vCPUs (AMD EPYC)."]}